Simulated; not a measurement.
{"formula": "CaNi4O8", "space_group": "R-3m", "property": "band gap and magnetic moments under pressure", "method": {"name": "r²SCAN+U (U = 2.4 eV on Ni), from cells of slightly less and more volume with the shape and atoms relaxed, at 0 K", "program": "dft", "known_error": "In our tests of r²SCAN on nine mostly stiff crystals without moments, the gap's dE/d ln V was on average 1.0 eV from the measured one and its dE/dP 7 meV per GPa, though a soft crystal's error per GPa can be many times that, and those tests say nothing of a magnet's slopes."}, "notes": ["The remaining notes are on the crystal's structure and ground state.", "In our tests on oxides of divalent Mn or Ni, the gap in r²SCAN with a U was mostly too narrow, by up to 1.8 eV.", "r²SCAN+U can choose the wrong magnetic order, or give one to a crystal that really has none."], "structure": {"cell": {"a": 5.662, "c": 16.746}, "sites": [["Ca", "3a", 0, 0, 0], ["Ni", "3b", 0, 0, 0.5], ["Ni", "9d", 0.5, 0, 0.5], ["O", "6c", 0, 0, 0.2233], ["O", "18h", 0.1557, 0.8443, 0.1073]], "relaxed_in": "r²SCAN+U (U = 2.4 eV on Ni)", "starting_structure": "a calculated one from the Materials Project"}, "values": {"gap_slope_with_pressure_meV_per_GPa": -14.0, "gap_slope_with_log_volume_eV": 1.39, "least_direct_gap_slope_with_log_volume_eV": 1.39, "log_moment_slope_with_log_volume": -0.13, "hydrostatic_bulk_modulus_GPa": 99.0}, "ground_state": {"method": "r²SCAN+U", "program": "dft", "energy_above_hull_meV_per_atom": 24, "band_gap_eV": 0.63, "magnetic_order": "antiferromagnetic"}, "notes_on_the_results": {"notes": ["With 2% less and more volume (steps of 0.02 in ln V), and the shape and atoms relaxed, in the same magnetic order, the pressure changes by +2.07 and −1.89 GPa, which is a bulk modulus of 99.0 GPa. Each 1% of volume changes a by 0.20% and c by 0.60%.", "The r²SCAN+U gap changes by −29 meV when squeezed and by +26 meV when stretched, so dE/d ln V is 1.39 eV and dE/dP is −14.0 meV per GPa.", "The gap stays direct, so the least direct gap has nearly the same slope.", "The integral of the spin density's size, which is 0.17 μB per atom, changes by +0.27% when squeezed and by −0.25% when stretched, so d ln m/d ln V is −0.13."]}, "run_times": {"this_property": ["r²SCAN+U relaxation in a fixed cell, 7 runs (26 atoms, 144 k-points, spin-polarised): from 98 s (2 steps) to 4.7 min (3 steps) on 16 vCPUs, summing to 18 min.", "r²SCAN+U single point with band energies, 3 runs (26 atoms, 144 k-points, bands at 42 k-points, spin-polarised): 91 to 96 s each on 16 vCPUs, summing to 4.7 min.", "Together these used 6.2 vCPU-hours."]}}